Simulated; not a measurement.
{"formula": "C4H14Cl2N2O", "space_group": "C2/c", "property": "effective masses", "method": {"name": "r²SCAN+rVV10 without spin–orbit coupling or phonons, as the bare bands' conductivity masses, averaged over each edge's carriers at 300 K", "program": "The DFT code and BoltzTraP2 26.3.1"}, "notes": ["A carrier's mass is the harmonic mean over directions.", "The distance to the next band is the least at one k-point, among the states within 0.1 eV of the edge.", "Coordinates of k are in the reciprocal axes of the conventional cell.", "The remaining notes are on the crystal's structure and ground state.", "In a crystal of molecules, the gap in r²SCAN+rVV10 was typically 35 to 45% narrower than by G₀W₀ in our tests."], "caution": "Some of these results are doubtful; see the notes after them.", "values": {"electron_mass_mₑ": 0.75, "electron_masses_by_direction_mₑ": {"along b": 0.61, "at 5° from the normal to the ab plane": 0.69, "at 5° from a": 1.1}, "electron_density_of_states_mass_mₑ": 0.76, "effective_density_of_conduction_states_at_300_K_per_cm3": 1.7e+19, "conduction_bottom_at": "Γ", "distance_to_the_next_conduction_band_eV": 0.45, "hole_mass_mₑ": 14, "hole_masses_by_direction_mₑ": {"at 20° from a": 8.2, "along b": 21, "at 20° from the normal to the ab plane": 27}, "hole_density_of_states_mass_mₑ": 16, "effective_density_of_valence_states_at_300_K_per_cm3": 1.6e+21, "valence_top_at": "zone-boundary point k = (0.5, 0.5, 0)", "distance_to_the_next_valence_band_eV": 0.0}, "structure": {"cell": {"a": 10.274, "b": 6.029, "c": 13.251, "beta": 104.65}, "sites": [["C", "8f", 0.0192, 0.2268, 0.4748], ["C", "8f", 0.1195, 0.1089, 0.5611], ["H", "8f", 0.0191, -0.0023, 0.3575], ["H", "8f", 0.059, 0.3078, 0.9961], ["H", "8f", 0.0762, 0.4624, 0.7664], ["H", "8f", 0.0686, 0.3482, 0.4364], ["H", "8f", 0.1217, 0.1533, 0.1618], ["H", "8f", 0.1659, 0.2247, 0.6229], ["H", "8f", 0.1971, 0.0265, 0.5316], ["O", "4e", 0, 0.4363, 0.25], ["N", "8f", 0.0507, 0.0676, 0.1066], ["Cl", "8f", 0.1953, 0.1358, 0.8316]], "relaxed_in": "r²SCAN+rVV10", "starting_structure": "a measured one from the Crystallography Open Database"}, "ground_state": {"method": "r²SCAN+rVV10", "program": "dft", "energy_above_hull_meV_per_atom": 106, "magnetic_order": "none"}, "notes_on_the_results": {"on_the_method": {"known_error": "We have no test on crystals of molecules or on bands as narrow as its holes', whose masses depend strongly on the functional, and whose real carriers often hop as small polarons."}}, "run_times": {"this_property": ["r²SCAN+rVV10 single point with band energies, 6 runs (46 atoms, 24 k-points): from 9 s (bands at 43 k-points) to 39 s (bands at 320 k-points) on 16 vCPUs (AMD EPYC), summing to 2.1 min.", "BoltzTraP2, band interpolation and Boltzmann transport (46 atoms, 12 bands, 551 irreducible k-points): 39 s on 4 vCPUs (AMD EPYC).", "Together these used 36 vCPU-minutes."]}}